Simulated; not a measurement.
{"formula": "AgGaTe2", "space_group": "I-42d", "property": "shifts of the vibrations at Γ with pressure", "method": {"name": "harmonic modes at Γ, from force constants by displacements in r²SCAN+rVV10, in cells with 2% less and more volume, with the shape and atoms relaxed", "program": "The DFT code, with our own scripts for the modes and their slopes", "known_error": "In our tests on 14 insulators without moments, half of 62 measured slopes, all under 10 cm⁻¹ per GPa, were met within 0.4, and nine in ten within 1.1."}, "notes": ["A Grüneisen parameter is −d ln ν/d ln V, and a slope is that times the frequency over the bulk modulus, both at zero pressure and 0 K.", "Under 50 cm⁻¹ neither a Grüneisen parameter nor a slope counts as a value, since a small error in the forces can change them much.", "In our tests, two codes' Grüneisen parameters differed by up to 0.15 for lines above 170 cm⁻¹, and mostly by up to 0.4 for those from 90 to 150, and none under 90 was compared. For a line near 90 cm⁻¹ that pressure softens fast, they were −5.9 and −4.4.", "Polar modes are taken at their transverse frequencies.", "The values leave out spin–orbit coupling.", "The remaining notes are on the crystal's structure and ground state.", "r²SCAN+rVV10 puts Cu's and Ag's filled d levels too high, so such a compound's gap is typically 0.6 to 1.1 eV too narrow, and can close.", "With spin–orbit coupling a gap in r²SCAN+rVV10 is usually too narrow, so it needn't be nearer the real one than the gap without."], "caution": "The crystal's structure or ground state is in some doubt; see the notes after the results.", "values": {"highest_mode_slope_cm-1_per_GPa": 5.4, "highest_mode_gruneisen_parameter": 1.29, "least_gruneisen_parameter_of_modes_from_50_cm-1": -0.5, "modes": [{"frequency_cm-1": 28, "symmetry": "E", "allowed_in": "Raman and infrared", "gruneisen_parameter": null, "slope_cm-1_per_GPa": null, "kinetic_energy_and_motion": "Ag 53%, Te 42%"}, {"frequency_cm-1": 52, "symmetry": "B2", "allowed_in": "Raman and infrared", "gruneisen_parameter": -0.2, "slope_cm-1_per_GPa": -0.3, "kinetic_energy_and_motion": "Ag 41%, Te 35%, Ga 24%"}, {"frequency_cm-1": 57, "symmetry": "B1", "allowed_in": "Raman", "gruneisen_parameter": 0.2, "slope_cm-1_per_GPa": 0.2, "kinetic_energy_and_motion": "Ag 65%, Te 26%"}, {"frequency_cm-1": 66, "symmetry": "E", "allowed_in": "Raman and infrared", "gruneisen_parameter": -0.5, "slope_cm-1_per_GPa": -0.6, "kinetic_energy_and_motion": "Te 50%, Ga 31%, Ag 19%"}, {"frequency_cm-1": 116, "symmetry": "E", "allowed_in": "Raman and infrared", "gruneisen_parameter": 2.2, "slope_cm-1_per_GPa": 5.2, "kinetic_energy_and_motion": "Ag 61%, Te 26%; stretches Ag–Te"}, {"frequency_cm-1": 125, "symmetry": "A2", "allowed_in": "neither Raman nor infrared", "gruneisen_parameter": 1.6, "slope_cm-1_per_GPa": 4.2, "kinetic_energy_and_motion": "Te 100%; stretches Ag–Te"}, {"frequency_cm-1": 130, "symmetry": "A1", "allowed_in": "Raman", "gruneisen_parameter": 1.6, "slope_cm-1_per_GPa": 4.2, "kinetic_energy_and_motion": "Te 100%"}, {"frequency_cm-1": 131, "symmetry": "B1", "allowed_in": "Raman", "gruneisen_parameter": 1.6, "slope_cm-1_per_GPa": 4.1, "kinetic_energy_and_motion": "Te 49%, Ag 35%, Ga 15%; stretches Ag–Te"}, {"frequency_cm-1": 135, "symmetry": "B2", "allowed_in": "Raman and infrared", "gruneisen_parameter": 2.0, "slope_cm-1_per_GPa": 5.4, "kinetic_energy_and_motion": "Te 62%, Ag 34%; stretches Ag–Te"}, {"frequency_cm-1": 139, "symmetry": "E", "allowed_in": "Raman and infrared", "gruneisen_parameter": 2.4, "slope_cm-1_per_GPa": 6.7, "kinetic_energy_and_motion": "Te 58%, Ag 41%; stretches Ag–Te"}, {"frequency_cm-1": 143, "symmetry": "A2", "allowed_in": "neither Raman nor infrared", "gruneisen_parameter": 1.5, "slope_cm-1_per_GPa": 4.2, "kinetic_energy_and_motion": "Te 100%"}, {"frequency_cm-1": 198, "symmetry": "E", "allowed_in": "Raman and infrared", "gruneisen_parameter": 1.79, "slope_cm-1_per_GPa": 7.2, "kinetic_energy_and_motion": "Ga 60%, Te 40%; stretches Ga–Te"}, {"frequency_cm-1": 198, "symmetry": "B2", "allowed_in": "Raman and infrared", "gruneisen_parameter": 1.64, "slope_cm-1_per_GPa": 6.6, "kinetic_energy_and_motion": "Ga 56%, Te 44%; stretches Ga–Te"}, {"frequency_cm-1": 204, "symmetry": "B1", "allowed_in": "Raman", "gruneisen_parameter": 1.38, "slope_cm-1_per_GPa": 5.7, "kinetic_energy_and_motion": "Ga 76%, Te 24%; stretches Ga–Te"}, {"frequency_cm-1": 205, "symmetry": "E", "allowed_in": "Raman and infrared", "gruneisen_parameter": 1.29, "slope_cm-1_per_GPa": 5.4, "kinetic_energy_and_motion": "Ga 75%, Te 24%; stretches Ga–Te"}], "bulk_modulus_GPa": 49, "percent_change_of_axes_for_1_percent_of_volume": {"a": 0.31, "c": 0.37}}, "measured": ["Measured: bulk modulus 41.2 GPa (by x-ray diffraction under pressure, on a powder).", "Measured: bulk modulus 35.7 GPa (chalcopyrite)."], "structure": {"cell": {"a": 6.327, "c": 12.049}, "sites": [["Ag", "4a", 0, 0, 0], ["Ga", "4b", 0, 0, 0.5], ["Te", "8d", 0.2685, 0.25, 0.125]], "relaxed_in": "r²SCAN+rVV10", "starting_structure": "a measured one from the Crystallography Open Database"}, "ground_state": {"method": "r²SCAN+rVV10", "program": "dft", "energy_above_hull_meV_per_atom": 0, "magnetic_order": "none"}, "notes_on_the_results": {"notes": ["A separate calculation of its harmonic spectrum, by frozen waves, found no imaginary mode at its own wavevectors.", "The remaining notes are on the crystal's structure and ground state.", "Learned potentials relaxed some other structures of this formula and put them higher, and DFT didn't calculate them, so one may still be lower."]}, "run_times": {"this_property": ["r²SCAN+rVV10 relaxation in a fixed cell, 7 runs (8 atoms, 147 k-points): from 7 s (1 step) to 11 s (3 steps) on 16 vCPUs (AMD EPYC), summing to 61 s.", "r²SCAN+rVV10 finite-difference Γ-point phonons with their ground state, 4 runs (8 atoms): from 66 s (147 k-points) to 4.6 min (800 k-points) on 16 vCPUs (AMD EPYC), summing to 14 min.", "Together these used 4.0 vCPU-hours."]}}